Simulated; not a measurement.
{"formula": "Li2IrGa", "space_group": "F-43m", "property": "Mössbauer parameters", "of": {"nucleus": "193Ir"}, "method": {"name": "r²SCAN", "program": "dft", "known_error": "In our tests its isomer shifts missed 7 measured ones by 0.12 mm/s on average, of a range of 2.5, but none was in an alloy."}, "notes": ["The parameters are for atoms at rest. They are calculated with harder PAW data than usual. Velocities are for the γ ray of 73 keV.", "The isomer shift is against Ir metal, from the density at the nucleus by a straight line that is fitted to the measured shifts of 7 sites. So few sites make the known error itself unsure, and five of them are complex ions, which we calculated in salts of our own choice.", "The values leave out spin–orbit coupling."], "values": {"sites": {"Ir": {"isomer_shift_mm_per_s": 0.69, "quadrupole_splitting_mm_per_s": 0}}}, "structure": {"cell": {"a": 5.939}, "sites": [["Li", "4a", 0, 0, 0], ["Li", "4c", 0.25, 0.25, 0.25], ["Ir", "4b", 0.5, 0.5, 0.5], ["Ga", "4d", 0.75, 0.75, 0.75]], "relaxed_in": "r²SCAN", "starting_structure": "a calculated one from the Materials Project"}, "ground_state": {"method": "r²SCAN", "program": "dft", "energy_above_hull_meV_per_atom": 0, "magnetic_order": "none"}, "notes_on_the_results": {"notes": ["By Löwdin's projections, Ir's d orbitals hold 8.41 electrons. These counts move charge from anions to cations, so they compare only between sites with like neighbours, and to about 0.03 electron."]}, "run_times": {"this_property": ["r²SCAN single point with electric field gradients, 2 runs (4 atoms, 800 eV cutoff): 62 s (27×27×27 k-mesh) and 68 s (20×20×20 k-mesh) on 4 vCPUs.", "r²SCAN single point (4 atoms, 16×16×16 k-mesh): 10 s on 4 vCPUs (AMD EPYC).", "Together these used 9.3 vCPU-minutes."]}}